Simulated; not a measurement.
{"formula": "BaFe2O4", "space_group": "P6_322", "property": "orbital make-up of the electronic states", "method": {"name": "r²SCAN+U (U = 2.5 eV on Fe), with Löwdin's projections of the states", "program": "our DFT code", "known_error": "In our tests on eleven compounds of Cr to Ni, VASP's U, which acts on other orbitals than our DFT code's, gave the d states 1 to 9 points more of the valence edge, in one made the lowest empty state another band's, and moved the d states' centre up by up to 0.4 eV and the anion's p down by up to 0.6 in the five where those were compared, while another choice of orbitals often changes a share by 10 to 60% of itself."}, "notes": ["Our DFT code projects the states on free atoms' orbitals, made orthogonal by Löwdin's method, and our own script averages over energy, so counts and shares are approximate.", "A shell's centre is the mean energy of the middle 80% of its filled states, over all its element's atoms, and its marks are the means around their 10% and 90% points. Its count includes its share of the bonds, so a formally empty shell has one too.", "What a shell has below the lowest energy that is counted, as in the 2s bands of N, O and F, is left out, so its count can be short.", "Energies are from the valence-band top, and states are counted down to −12 eV, or −17 for Ba 5p. A shell may have gaps between its marks, so its centre is a mean and needn't be a level. Weight in a distant band can pull a mark far out, and the centre too.", "The U lowers the filled states of the shell that it acts on and raises the empty ones, so these figures depend on its size.", "The shares of the highest filled and the lowest empty state are means over any states that are degenerate with them. Those within 0.3 eV can differ, since a flatter band nearby can outweigh that state.", "The rest of the states lies in shells that aren't named, such as most elements' outer s, or in no orbital, as between the atoms. At the lowest empty state it is so large that the named shells are a poor description. Most metals' empty p shells aren't projected on, so their neighbours' counts and shares take in part of that weight.", "The empty d shell of Ba is projected on for the shares, and not for the counts.", "The d shell of Ba is wide enough to take in part of the neighbours' states, so its weight in the filled states can be too high.", "These states are calculated without spin–orbit coupling, which would split Ba 5p.", "The remaining notes are on the crystal's structure and ground state.", "In our tests on oxides, the gap in r²SCAN with a U missed measured ones by 0.5 eV on average, and was about as often too wide as too narrow.", "r²SCAN+U can choose the wrong magnetic order, or give one to a crystal that really has none."], "caution": "The crystal's structure or ground state is in some doubt; see the notes after the results.", "values": {"filled_shells": {"Ba 5p": {"electrons_per_atom": 5.9, "centre_eV": -11.01, "lower_mark_eV": -11.2, "upper_mark_eV": -10.7}, "Fe 3d": {"electrons_per_atom": 5.8, "centre_eV": -4.42, "lower_mark_eV": -5.8, "upper_mark_eV": -0.7}, "O 2p": {"electrons_per_atom": 5.2, "centre_eV": -2.08, "lower_mark_eV": -5.1, "upper_mark_eV": -0.3}}, "shares_within_0.3_eV_of_the_valence_band_top_percent": {"O 2p": 76, "Fe 3d": 20, "Ba 5d": 1, "the rest": 3}, "shares_within_0.3_eV_of_the_conduction_band_bottom_percent": {"Fe 3d": 82, "O 2p": 12, "Ba 5d": 3, "the rest": 4}, "shares_of_the_highest_filled_state_percent": {"O 2p": 79, "Fe 3d": 18, "Ba 5d": 1, "the rest": 3}, "shares_of_the_lowest_empty_state_percent": {"Ba 5d": 8, "O 2p": 6, "Fe 3d": 5, "the rest": 81}}, "structure": {"cell": {"a": 5.399, "c": 9.04}, "sites": [["Ba", "2b", 0, 0, 0.25], ["Fe", "4f", "1/3", "2/3", 0.0469], ["O", "2c", "1/3", "2/3", 0.25], ["O", "6g", 0.328, 0, 0]], "relaxed_in": "r²SCAN+U (U = 2.5 eV on Fe)", "starting_structure": "a calculated one from the Materials Project"}, "ground_state": {"method": "r²SCAN+U", "program": "our DFT code", "energy_above_hull_meV_per_atom": 31, "magnetic_order": "antiferromagnetic"}, "notes_on_the_results": {"notes": ["The highest energy at which Ba 5p holds most of the states is −10.77 eV, and the next band begins 4.75 eV above that.", "The remaining notes are on the crystal's structure and ground state.", "The crystal lies 31 meV per atom above another structure of this formula, one from the Materials Project in space group Cmc2_1."]}, "run_times": {"this_property": ["Our DFT code, r²SCAN+U single point with density of states, 2 runs (14 atoms, 108 k-points, 864-point k-mesh for the density of states, spin-polarised): 73 to 74 s each on 16 vCPUs (AMD EPYC).", "Of these, the runs added for the analysis of the shells (methods run: r²SCAN+U) used 20 vCPU-minutes.", "Of these, the runs added for the analysis of the band edges (methods run: r²SCAN+U) used 19 vCPU-minutes.", "A calculation may also rest on runs that weren't added for it."]}}